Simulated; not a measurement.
{"formula": "Cu2GeS3", "space_group": "Cmc2_1", "property": "phonon spectrum", "method": {"name": "harmonic phonons by finite displacements in r²SCAN", "program": "The DFT code for the forces and phonopy 4.13 for the interpolation, with our own scripts for the force constants and sums", "known_error": "In our tests of r²SCAN on insulators without moments, the highest optical frequency at Γ, without any longitudinal shift, was typically 1.3% from the measured one (91 crystals) and the entropy at 298 K 1.2% (62), with nine in ten within about 6 and 4%, but one soft polar mode was 30% too low."}, "notes": ["The force constants are from frozen waves at 6 distinct wavevectors, on a superlattice that is at least 12 Å across.", "The LO–TO splitting is from Born charges and ε∞ found by perturbation theory with r²SCAN.", "The optical frequencies at Γ are without the shift of the longitudinal modes.", "The sums over the modes are given whether or not the crystal survives to each temperature, and leave out anharmonicity and thermal expansion.", "An instability between the calculated wavevectors could be missed, as could a weak one to a uniform strain.", "The Debye temperature is that of a Debye spectrum with the same mean frequency, and can lie far from the usual one, which rests on the sound waves.", "The dispersion's lines are in the reciprocal axes of the conventional cell, and run from Γ up to the wave that doubles the primitive cell. A point with * is interpolated, which is least sure for the lowest branches, and can make a real mode imaginary. At ζ = 0 the longitudinal modes have their shift for that direction.", "Wavevectors q are in the reciprocal axes of the conventional cell.", "The remaining notes are on the crystal's structure and ground state.", "r²SCAN puts Cu's and Ag's filled d levels too high, so such a compound's gap is typically 0.6 to 1.1 eV too narrow, and can close."], "values": {"has_imaginary_modes": false, "highest_frequency_cm-1": 421, "optical_frequencies_at_gamma_cm-1": [64, 68, 86, 87, 97, 102, 104, 107, 113, 123, 149, 152, 157, 158, 180, 248, 250, 256, 260, 268, 270, 275, 286, 287, 289, 294, 319, 320, 331, 370, 386, 400, 404], "highest_longitudinal_frequency_at_gamma_cm-1": 418, "frequencies_at_zone_boundary_cm-1": {"q = (0, 0, 1/2)": [54, 54, 55, 55, 72, 72, 92, 92, 106, 106, 107, 107, 135, 135, 160, 160, 167, 167, 250, 250, 264, 264, 267, 267, 279, 279, 291, 291, 310, 310, 327, 327, 379, 379, 402, 402], "q = (1, 0, 0)": [64, 67, 71, 71, 75, 82, 84, 89, 91, 113, 113, 118, 121, 133, 151, 155, 168, 173, 248, 248, 260, 261, 270, 272, 273, 277, 283, 300, 300, 310, 323, 331, 368, 381, 405, 421], "q = (1/2, 1/2, 0)": [65, 65, 67, 71, 74, 82, 88, 91, 97, 102, 114, 116, 125, 129, 157, 157, 164, 172, 243, 248, 263, 263, 270, 270, 279, 284, 286, 294, 297, 310, 321, 336, 380, 380, 404, 412], "q = (1/2, 1/2, 1/2)": [74, 74, 76, 76, 82, 82, 90, 90, 96, 96, 103, 103, 143, 143, 159, 159, 167, 167, 248, 248, 267, 267, 272, 272, 278, 278, 286, 286, 306, 306, 327, 327, 379, 379, 407, 407], "q = (1, 0, 1/2)": [76, 76, 76, 76, 82, 82, 90, 90, 95, 95, 102, 102, 146, 146, 154, 154, 168, 168, 249, 249, 268, 268, 271, 271, 279, 279, 285, 285, 305, 305, 326, 326, 375, 375, 411, 411]}, "dispersion_cm-1": {"(ζ, 0, 0)": {"ζ = 0": [0, 0, 0, 64, 68, 86, 87, 97, 102, 104, 107, 113, 123, 149, 152, 157, 158, 180, 248, 250, 260, 260, 270, 270, 275, 286, 287, 289, 294, 319, 320, 331, 370, 386, 400, 418], "ζ = 1/2*": [38, 48, 75, 77, 79, 83, 84, 85, 96, 101, 102, 114, 121, 147, 150, 158, 164, 177, 250, 253, 255, 255, 267, 274, 276, 281, 281, 294, 298, 315, 322, 332, 370, 384, 401, 419], "ζ = 1": [64, 67, 71, 71, 75, 82, 84, 89, 91, 113, 113, 118, 121, 133, 151, 155, 168, 173, 248, 248, 260, 261, 270, 272, 273, 277, 283, 300, 300, 310, 323, 331, 368, 381, 405, 421]}, "(0, ζ, 0)": {"ζ = 0": [0, 0, 0, 64, 68, 86, 87, 97, 102, 104, 107, 113, 123, 149, 152, 157, 158, 180, 248, 250, 256, 265, 268, 270, 275, 287, 289, 292, 294, 319, 321, 338, 381, 386, 400, 404], "ζ = 1/2*": [56, 58, 70, 77, 78, 85, 85, 88, 92, 109, 110, 116, 121, 137, 152, 157, 164, 172, 242, 250, 261, 264, 264, 278, 280, 284, 285, 296, 296, 308, 322, 337, 379, 381, 403, 413], "ζ = 1": [64, 67, 71, 71, 75, 82, 84, 89, 91, 113, 113, 118, 121, 133, 151, 155, 168, 173, 248, 248, 260, 261, 270, 272, 273, 277, 283, 300, 300, 310, 323, 331, 368, 381, 405, 421]}, "(0, 0, ζ)": {"ζ = 0": [0, 0, 0, 64, 68, 86, 87, 97, 102, 104, 107, 113, 123, 149, 152, 157, 158, 180, 248, 256, 260, 263, 268, 270, 279, 286, 287, 289, 295, 320, 331, 334, 370, 387, 400, 404], "ζ = 1/4*": [32, 33, 63, 65, 76, 80, 80, 97, 100, 104, 106, 107, 116, 149, 156, 159, 162, 176, 249, 254, 260, 263, 267, 268, 278, 287, 289, 290, 305, 310, 329, 332, 373, 385, 401, 403], "ζ = 1/2": [54, 54, 55, 55, 72, 72, 92, 92, 106, 106, 107, 107, 135, 135, 160, 160, 167, 167, 250, 250, 264, 264, 267, 267, 279, 279, 291, 291, 310, 310, 327, 327, 379, 379, 402, 402]}}, "density_of_states": {"bin_width_cm-1": 25, "percent_of_modes": [0, 1, 9, 16, 9, 4, 11, 0, 0, 4, 13, 12, 7, 3, 1, 5, 6]}, "mean_frequency_cm-1": 208, "mean_frequency_by_element_cm-1": {"Cu": 119, "Ge": 193, "S": 271}, "debye_temperature_of_the_mean_frequency_K": 398, "widest_gap_cm-1": 61, "branch_groups": [{"branches": 18, "range_cm-1": [0, 180], "kinetic_energy_percent": {"Cu": 60, "Ge": 23, "S": 17}}, {"branches": 14, "range_cm-1": [241, 339], "kinetic_energy_percent": {"S": 86}}, {"branches": 2, "range_cm-1": [368, 387], "kinetic_energy_percent": {"S": 79, "Ge": 21}}, {"branches": 2, "range_cm-1": [400, 421], "kinetic_energy_percent": {"S": 69, "Ge": 31}}], "zero_point_energy_meV_per_atom": 38.6, "vibrational_free_energy_meV_per_atom": {"50 K": 38, "100 K": 35, "200 K": 18, "298 K": -9, "600 K": -132, "1000 K": -355}, "vibrational_entropy_J_per_K_mol_atoms": {"50 K": 3.3, "100 K": 10.0, "200 K": 21.8, "298 K": 30.4, "600 K": 46.9, "1000 K": 59.4}, "isochoric_heat_capacity_J_per_K_mol_atoms": {"50 K": 6.4, "100 K": 13.3, "200 K": 20.2, "298 K": 22.6, "600 K": 24.3, "1000 K": 24.7}, "isochoric_specific_heat_at_298_K_J_per_g_K": 0.457, "mean_on_site_force_constant_N_per_m": {"Cu": 67, "Ge": 216, "S": 154}, "rms_displacement_along_one_axis_at_298_K_Å": {"Cu": 0.117, "Ge": 0.085, "S": 0.091}, "rms_displacement_along_one_axis_at_0_K_Å": {"Cu": 0.052, "Ge": 0.041, "S": 0.05}, "rms_displacement_by_axis_at_298_K_Å": {"Cu": {"a": 0.119, "b": 0.119, "c": 0.115}, "Ge": {"a": 0.085, "b": 0.086, "c": 0.085}, "S": {"a": 0.09, "b": 0.09, "c": 0.091}}}, "measured": ["Measured on Cu2GeS3 (Cc): Debye temperature 254 K (300 K).", "Measured on Cu2GeS3 (high-temperature, F-43m): heat capacity 151 J/(mol K) (300 K).", "Measured on Cu2GeS3 (high-temperature, F-43m): heat capacity 25.2 J/(K·mol of atoms) (300 K).", "Measured on Cu2GeS3 (Cc): standard entropy 190.3 J/(mol K) (298 K, EMF)."], "structure": {"cell": {"a": 11.091, "b": 6.436, "c": 6.15}, "sites": [["Cu", "8b", 0.1643, 0.1651, 0], ["Ge", "4a", 0, 0.3259, 0.476], ["S", "4a", 0, 0.333, 0.8579], ["S", "8b", 0.1668, 0.1692, 0.3702]], "relaxed_in": "r²SCAN", "starting_structure": "a calculated one from the Open Quantum Materials Database"}, "ground_state": {"method": "r²SCAN", "program": "dft", "energy_above_hull_meV_per_atom": 16, "magnetic_order": "none"}, "notes_on_the_results": {"notes": ["The zone's boundary is listed only where a wave doubles the cell. The softest mode there has 53% of its kinetic energy on Cu, 27% on S and 20% on Ge, and moves the atoms mostly along b. Cu moves furthest.", "The remaining notes are on the crystal's structure and ground state.", "Another structure of this formula, one from the Materials Project in space group Cc, lies 7 meV per atom below the crystal."]}, "run_times": {"this_property": ["r²SCAN single point (12 atoms, 256 k-points): 42 s on 4 vCPUs (AMD EPYC).", "r²SCAN single point, 89 runs: from 15 s (12 atoms, 256 k-points) to 52 s (24 atoms, 128 k-points) on 16 vCPUs (AMD EPYC), summing to 47 min.", "r²SCAN DFPT permittivity and Born charges with their ground state (12 atoms, 180 k-points, 576-point k-mesh for the density and further k-points of its own for the field's response): 3.8 min on 16 vCPUs (AMD EPYC).", "phonopy, phonon spectrum and thermal properties from given force constants (12 atoms): 5 s on 4 vCPUs (Intel Xeon).", "phonopy, phonon density of states from given force constants (12 atoms): 2 s on 4 vCPUs (Intel Xeon).", "phonopy, phonon dispersion from given force constants (12 atoms): 2 s on 4 vCPUs (Intel Xeon).", "Together these used 14 vCPU-hours."]}}